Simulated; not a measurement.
{"formula": "Sr8Zn2Ga", "space_group": "C2/m", "property": "relaxed structure and formation energy", "method": {"name": "r²SCAN", "program": "dft", "known_error": "On alloys and other crystals with few anions or none in our tests, it missed measured formation enthalpies by 0.05 eV per atom and volumes by 1.5% on average. Its competing phases and elements may have used any of our builds. Put on one zero, their energies agreed within 0.13 meV per atom in nine of ten, but about one magnetic run in fifty ended in another state."}, "notes": ["A learned potential took the relaxation's first steps, and DFT finished it. No distortion of lower symmetry was looked for, except any that an order of spins or orbitals brings, so the crystal may be unstable against one.", "The hull is built from a list of measured and predicted phases of these elements, in the same method. Most of those were relaxed by a learned potential and then loosely by DFT, which in a few left the potential's cell as it was.", "The states at the Fermi level are averaged over about 0.1 eV.", "A label such as Sr1 counts that element's sites, in the structure's order.", "The formation energy is relative to fcc Sr (ferromagnetic in r²SCAN, unlike the real metal; the moments lower that metal by about 8 meV per Sr atom), hcp Zn and α-Ga.", "Our list of phases has no other structure of this formula, so none was compared.", "r²SCAN can give a metal moments that are too large, or that the real one lacks, and can choose the wrong order."], "structure": {"cell": {"a": 20.482, "b": 5.702, "c": 7.814, "beta": 106.42}, "sites": [["Sr", "4i", 0.0909, 0, 0.4353], ["Sr", "4i", 0.1661, 0, 0.9698], ["Sr", "4i", 0.292, 0, 0.6742], ["Sr", "4i", 0.4647, 0, 0.1977], ["Zn", "4i", 0.3137, 0, 0.2821], ["Ga", "2a", 0, 0, 0]], "relaxed_in": "r²SCAN", "before_relaxation": {"source": "a calculated one from the Alexandria database", "space_group": "C2/m", "cell": {"a": 20.318, "b": 5.699, "c": 7.948, "beta": 107.68}, "sites": [["Sr", "4i", 0.092, 0, 0.4429], ["Sr", "4i", 0.1685, 0, 0.9686], ["Sr", "4i", 0.295, 0, 0.6775], ["Sr", "4i", 0.4658, 0, 0.1999], ["Zn", "4i", 0.3163, 0, 0.2891], ["Ga", "2a", 0, 0, 0]]}}, "values": {"formation_energy_eV_per_atom": -0.117, "energy_above_hull_meV_per_atom": 50, "cohesive_energy_eV_per_atom": 1.95, "band_gap_eV": 0.0, "states_at_fermi_level_per_eV_per_atom": 0.58, "unenhanced_sommerfeld_coefficient_mJ_per_K2_per_mol_of_atoms": 1.37, "density_g_per_cm3": 3.42, "volume_Å3_per_atom": 39.79, "magnetic_order": "ferromagnetic", "kind_of_order_is_decided_in_this_method": true, "net_moment_μB_per_formula_unit": 0.95, "dimensions_of_bonding": 3, "is_polar": false, "nearest_neighbours_Å": {"Sr–Zn": 3.22, "Sr–Ga": 3.38}, "neighbours": {"Sr1": "1 Ga at 3.38 Å, 2 Zn at 3.79 Å and 10 Sr at 3.94 to 4.41 Å", "Sr2": "3 Zn (1 at 3.30 and 2 at 3.55 Å), 1 Ga at 3.48 Å and 9 Sr at 3.88 to 4.39 Å", "Sr3": "3 Zn (1 at 3.22 and 2 at 3.65 Å) and 8 Sr at 3.90 to 4.01 Å", "Sr4": "1 Zn at 3.34 Å, 2 Ga at 3.42 Å and 5 Sr (1 at 3.76, 2 at 3.88 and 2 at 3.94 Å)", "Zn": "9 Sr at 3.22 to 3.79 Å", "Ga": "8 Sr (2 at 3.38, 4 at 3.42 and 2 at 3.48 Å) [cube]"}, "lowest_mixture_of_other_formulas": [{"formula": "Sr", "share_of_atoms": 0.442}, {"formula": "SrZn", "space_group": "Pnma", "share_of_atoms": 0.364, "formation_energy_eV_per_atom": -0.201, "structure_is_from": "the Materials Project"}, {"formula": "Sr8Ga7", "space_group": "P2_13", "share_of_atoms": 0.195, "formation_energy_eV_per_atom": -0.481, "structure_is_from": "the Materials Project"}], "energy_above_that_mixture_meV_per_atom": 50}, "run_times": {"relaxation_and_ground_state": ["The learned potential PET-MAD, first guess at the structure, which DFT may not use (11 atoms): 9 s on 4 vCPUs (AMD EPYC).", "r²SCAN single point, 2 runs (11 atoms): 16 s (80 k-points, light settings) and 53 s (24 k-points, spin-polarised) on 4 vCPUs (AMD EPYC).", "r²SCAN single point, 13 runs (spin-polarised, light settings): from 13 s (11 atoms, 80 k-points) to 1.7 min (22 atoms, 50 k-points) on 16 vCPUs (AMD EPYC), summing to 8.3 min.", "r²SCAN relaxation, 4 runs (spin-polarised): from 42 s (11 atoms, 200 k-points, 2 steps) to 2.0 min (22 atoms, 48 k-points, 7 steps) on 16 vCPUs (AMD EPYC), summing to 5.2 min.", "r²SCAN single point with band energies (11 atoms, 200 k-points, bands at 182 k-points, spin-polarised): 52 s on 16 vCPUs (AMD EPYC).", "Together these used 3.9 vCPU-hours."]}}